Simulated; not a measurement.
{"formula": "SnO2", "space_group": "P4_2/mnm", "property": "core-level shift in X-ray photoemission", "of": {"line": "O 1s", "reference": "IrO₂, in space group 136"}, "method": {"name": "r²SCAN without spin–orbit coupling, with a core electron taken out of one atom in a supercell of 48 atoms, and the valence electrons relaxed (ΔSCF). Our own script subtracts the reference crystal's result", "program": "VASP 6.6.1, with our DFT code and pydefect 0.10.1 for a charged supercell's images", "known_error": "In our tests on 16 lines of oxides with a gap, 11 shifts were 0.4 to 1.5 eV above the measured ones, by 1.1 on average, and the others, which were Ti's and those of the narrow-gap Bi₂O₂Se, were up to 0.8 below them."}, "notes": ["The hole leaves the supercell charged. The screening part includes a correction of +0.61 eV for its periodic images, with the electrons' permittivity of 4.0 to 4.3 that our DFT code gives in r²SCAN.", "Counted from the valence band's top, as the known error's measurements of such crystals are too, a shift tells as much of that top as of the atom's charge. Counted from the Fermi level, as most spectra are, the line would lie higher by up to that top's real distance from the conduction band. The top is r²SCAN's, whose error differs between kinds of state, so a small shift between two crystals with unlike tops may be the functional's.", "A positive shift is a higher binding energy than the reference's. The initial-state part is from the level's depth in the ground state, and the screening part is positive where the hole is screened less well than in the reference. Satellites, vibrations and surfaces are left out.", "The level's depth is from the crystal's own cell, and the screening part from two runs of the supercell with the same settings, with the hole and without. There the hole's atom is a species of its own, and the others may have softer PAW files.", "The reference was calculated at its measured structure.", "The remaining notes are on the crystal's structure and ground state.", "The gap of an oxide of Zn, Cd, In or tetravalent Sn in r²SCAN is often half the real one."], "structure": {"cell": {"a": 4.76, "c": 3.201}, "sites": [["Sn", "2a", 0, 0, 0], ["O", "4f", 0.3059, 0.3059, 0]], "relaxed_in": "r²SCAN", "starting_structure": "a calculated one from the Materials Project"}, "values": {"binding_energy_from_the_valence_band_top_eV": 528.53, "binding_energy_shift_eV": -1.47, "initial_state_part_eV": -3.13, "screening_part_eV": 1.66, "counted_from": "the valence band's top", "reference_counted_from": "the Fermi level"}, "ground_state": {"method": "r²SCAN", "program": "our DFT code", "energy_above_hull_meV_per_atom": 0, "magnetic_order": "none"}, "notes_on_the_results": {"notes": ["The remaining notes are on the crystal's structure and ground state.", "The crystal's relaxation began in space group Pnnm with 6 atoms in the primitive cell, and ended within 0.03 Å of the higher symmetry of space group P4_2/mnm."]}, "run_times": {"this_property": ["Our DFT code, r²SCAN DFPT permittivity and Born charges with their ground state (6 atoms, 250 k-points, 360-point k-mesh for the field's response in a reduced basis): 38 s on 16 vCPUs (AMD EPYC).", "pydefect, image-charge correction: 2 s on 4 vCPUs (AMD EPYC).", "Its runs, timed or not, include those on its reference."]}}